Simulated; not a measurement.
{"formula": "NiZnGe", "space_group": "I4/mmm", "property": "relaxed structure and formation energy", "method": {"name": "r²SCAN", "program": "dft", "known_error": "On alloys and other crystals with few anions or none in our tests, it missed measured formation enthalpies by 0.05 eV per atom and volumes by 1.5% on average. Its competing phases and elements may have used any of our builds. Put on one zero, their energies agreed within 0.13 meV per atom in nine of ten, but about one magnetic run in fifty ended in another state."}, "notes": ["A learned potential took the relaxation's first steps, and DFT finished it. No distortion of lower symmetry was looked for, except any that an order of spins or orbitals brings, so the crystal may be unstable against one.", "The hull is built from a list of measured and predicted phases of these elements, in the same method. Most of those were relaxed by a learned potential and then loosely by DFT, which in a few left the potential's cell as it was.", "In our tests the cohesive energies of 22 transition metals missed by 0.4 eV per atom on average, and a compound carries its elements' errors in proportion.", "The states at the Fermi level are averaged over about 0.1 eV.", "The formation energy is relative to ferromagnetic fcc Ni, hcp Zn and diamond Ge."], "structure": {"cell": {"a": 3.992, "c": 11.037}, "sites": [["Ni", "4e", 0, 0, 0.1258], ["Zn", "4c", 0, 0.5, 0], ["Ge", "4d", 0, 0.5, 0.25]], "relaxed_in": "r²SCAN", "before_relaxation": {"source": "a calculated one, made by putting other elements into a structure from the Materials Project or the Crystallography Open Database and relaxing it with the learned potential PET-OMat", "space_group": "I4/mmm", "cell": {"a": 4.089, "c": 10.955}, "sites": [["Ni", "4e", 0, 0, 0.1263], ["Zn", "4c", 0, 0.5, 0], ["Ge", "4d", 0, 0.5, 0.25]]}}, "values": {"formation_energy_eV_per_atom": -0.178, "energy_above_hull_meV_per_atom": 32, "cohesive_energy_eV_per_atom": 3.51, "band_gap_eV": 0.0, "states_at_fermi_level_per_eV_per_atom": 0.38, "unenhanced_sommerfeld_coefficient_mJ_per_K2_per_mol_of_atoms": 0.89, "density_g_per_cm3": 7.43, "volume_Å3_per_atom": 14.66, "magnetic_order": "none", "dimensions_of_bonding": 3, "is_polar": false, "nearest_neighbours_Å": {"Ni–Ge": 2.42, "Ni–Zn": 2.43}, "neighbours": {"Ni": "4 Ge at 2.42 Å, 4 Zn at 2.43 Å and 1 Ni at 2.78 Å", "Zn": "4 Ni at 2.43 Å, 2 Ge at 2.76 Å and 4 Zn at 2.82 Å", "Ge": "4 Ni at 2.42 Å, 2 Zn at 2.76 Å and 4 Ge at 2.82 Å"}, "lowest_mixture_of_other_formulas": [{"formula": "NiGe", "space_group": "Pnma", "share_of_atoms": 0.545, "formation_energy_eV_per_atom": -0.263, "structure_is_from": "the Materials Project"}, {"formula": "Ni2Zn11", "space_group": "I-43m", "share_of_atoms": 0.394, "formation_energy_eV_per_atom": -0.168, "structure_is_from": "the Materials Project"}, {"formula": "Ge", "share_of_atoms": 0.061}], "energy_above_that_mixture_meV_per_atom": 32}, "notes_on_the_results": {"notes": ["Another structure of this formula, one built by analogy with a form of MgNiGe, in space group Pnma, lies 12 meV per atom below the crystal. That structure has a formation energy of −0.190 eV per atom and 14.2 Å³ per atom, and is listed with 12 atoms in its primitive cell. On its own mesh of k-points, that structure's gap is zero in r²SCAN.", "No lower state came from starting with parallel spins."]}, "run_times": {"relaxation_and_ground_state": ["r²SCAN single point, 5 runs (6 atoms): from 6 s (400 k-points, light settings) to 10 s (972 k-points) on 4 vCPUs (AMD EPYC), summing to 39 s.", "r²SCAN relaxation (6 atoms, 400 k-points, 7 steps): 13 s on 4 vCPUs (AMD EPYC).", "r²SCAN relaxation (6 atoms, 972 k-points, 6 steps): 10 s on 16 vCPUs (AMD EPYC).", "r²SCAN single point with band energies (6 atoms, 512 k-points, bands at 210 k-points): 15 s on 4 vCPUs (AMD EPYC).", "Together these used 7.1 vCPU-minutes."]}}